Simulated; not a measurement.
{"formula": "La5Ru2Ir", "space_group": "I4/mcm", "property": "Mössbauer parameters", "of": {"nucleus": "99Ru"}, "method": {"name": "r²SCAN", "program": "dft", "known_error": "In our tests its isomer shifts missed 11 measured ones by 0.06 mm/s on average, of a range of 1.9."}, "notes": ["The parameters are for atoms at rest. Velocities are for the γ ray of 89.4 keV. The coupling is eQVzz, for the excited level's tabulated quadrupole moment Q of +231 mb (Stone, IAEA, INDC(NDS)-0833, 2021).", "The isomer shift is against Ru metal, from the density at the nucleus by a straight line that is fitted to the measured shifts of 11 sites. Four of those are complex ions, which we calculated in salts of our own choice. We haven't compared this nucleus's calculated couplings with measured ones.", "Spin–orbit coupling is left out, which can move the gradients at and beside Ir. In our tests it moved some heavy elements' by next to nothing, and Bi's in Bi₂Se₃ by over half."], "structure": {"cell": {"a": 7.7, "c": 14.015}, "sites": [["La", "4c", 0, 0, 0], ["La", "16l", 0.1746, 0.6746, 0.1391], ["Ru", "8h", 0.367, 0.867, 0], ["Ir", "4a", 0, 0, 0.25]], "relaxed_in": "r²SCAN", "starting_structure": "a calculated one from the Alexandria database"}, "values": {"sites": {"Ru": {"isomer_shift_mm_per_s": 0.16, "quadrupole_coupling_mm_per_s": -0.57, "Vzz_1e21_V_per_m2": -7.31, "asymmetry": 0.23, "Vzz_axis": "at right angles to c (towards a neighbouring Ru)"}}}, "ground_state": {"method": "r²SCAN", "program": "dft", "energy_above_hull_meV_per_atom": 67, "magnetic_order": "none"}, "notes_on_the_results": {"notes": ["By Löwdin's projections, Ru's d orbitals hold 7.54 electrons, and dxy + dx²−y² − (dxz + dyz)/2 − dz² is +0.05, with z along the axis of Vzz. These counts move charge from anions to cations, so they compare only between sites with like neighbours, and to about 0.03 electron. A positive imbalance makes Vzz more positive, but uneven p orbitals, which aren't counted, often outweigh it."]}, "run_times": {"this_property": ["r²SCAN single point with electric field gradients, 2 runs (16 atoms): 7 s (245 k-points) and 24 s (432 k-points) on 16 vCPUs.", "r²SCAN single point (16 atoms, 245 k-points): 36 s on 16 vCPUs (Intel Xeon).", "Together these used 18 vCPU-minutes."]}}